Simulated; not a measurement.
{"formula": "Ba3In2(AsO4)4", "space_group": "P2_1/c", "property": "electric field gradients and quadrupole couplings", "method": {"name": "r²SCAN", "program": "dft", "known_error": "In our tests on 74 crystals, 83 quadrupole couplings of various elements lay typically 10% from the measured ones, and within 25% four times in five, though small ones can be far off."}, "notes": ["The gradients are for atoms at rest. Vzz is the tensor's principal value of largest size. A coupling is the size of eQVzz/h, for the isotope's tabulated quadrupole moment Q (Stone, IAEA, INDC(NDS)-0833, 2021). A site's number counts its element's sites in the structure's order.", "Spin–orbit coupling is left out, which can move the gradients at and beside In. In our tests it moved some heavy elements' by next to nothing, and Bi's in Bi₂Se₃ by over half.", "The remaining notes are on the crystal's structure and ground state.", "The gap in r²SCAN is typically 20 to 30% too narrow, by our tests."], "caution": "Some of these results are doubtful; see the notes after them.", "structure": {"cell": {"a": 8.748, "b": 9.986, "c": 9.39, "beta": 113.65}, "sites": [["Ba", "2a", 0, 0, 0], ["Ba", "4e", 0.267, 0.1885, 0.4246], ["In", "4e", 0.2613, 0.6259, 0.2628], ["As", "4e", 0.0541, 0.6294, 0.8704], ["As", "4e", 0.4166, 0.593, 0.6758], ["O", "4e", 0.0281, 0.5191, 0.2182], ["O", "4e", 0.0862, 0.2266, 0.5998], ["O", "4e", 0.0942, 0.7039, 0.7259], ["O", "4e", 0.2238, 0.5793, 0.0272], ["O", "4e", 0.2767, 0.638, 0.4972], ["O", "4e", 0.3339, 0.0381, 0.2298], ["O", "4e", 0.3955, 0.0607, 0.83], ["O", "4e", 0.4533, 0.7257, 0.8001]], "relaxed_in": "r²SCAN", "starting_structure": "a guess, made by putting other elements into another crystal's structure, and relaxing or resizing it with learned potentials"}, "values": {"sites": {"Ba1": {"Vzz_1e21_V_per_m2": 13.5, "asymmetry": 0.19, "isotope": "137Ba", "quadrupole_coupling_size_MHz": 77.1, "highest_NQR_line_MHz": 38.8}, "Ba2": {"Vzz_1e21_V_per_m2": 9.69, "asymmetry": 0.94, "isotope": "137Ba", "quadrupole_coupling_size_MHz": 55.3, "highest_NQR_line_MHz": 31.4}, "In": {"Vzz_1e21_V_per_m2": -3.3, "asymmetry": 0.84, "isotope": "115In", "quadrupole_coupling_size_MHz": 61.6, "highest_NQR_line_MHz": 9.65}, "As1": {"Vzz_1e21_V_per_m2": 4.7, "asymmetry": 0.86, "Vzz_axis": "at 89° to its shortest bond (to O)", "isotope": "75As", "quadrupole_coupling_size_MHz": 35.3, "highest_NQR_line_MHz": 19.7}, "As2": {"Vzz_1e21_V_per_m2": -3.93, "asymmetry": 0.17, "Vzz_axis": "towards a neighbouring O", "isotope": "75As", "quadrupole_coupling_size_MHz": 29.6, "highest_NQR_line_MHz": 14.9}, "O1": {"Vzz_1e21_V_per_m2": 11.8, "asymmetry": 0.33, "isotope": "17O", "quadrupole_coupling_size_MHz": 7.29, "highest_NQR_line_MHz": 2.14}, "O2": {"Vzz_1e21_V_per_m2": 13.3, "asymmetry": 0.01, "isotope": "17O", "quadrupole_coupling_size_MHz": 8.25, "highest_NQR_line_MHz": 2.48}, "O3": {"Vzz_1e21_V_per_m2": 12.2, "asymmetry": 0.41, "isotope": "17O", "quadrupole_coupling_size_MHz": 7.58, "highest_NQR_line_MHz": 2.2}, "O4": {"Vzz_1e21_V_per_m2": 13.1, "asymmetry": 0.55, "isotope": "17O", "quadrupole_coupling_size_MHz": 8.11, "highest_NQR_line_MHz": 2.31}, "O5": {"Vzz_1e21_V_per_m2": 13.0, "asymmetry": 0.32, "isotope": "17O", "quadrupole_coupling_size_MHz": 8.03, "highest_NQR_line_MHz": 2.36}, "O6": {"Vzz_1e21_V_per_m2": 12.9, "asymmetry": 0.06, "isotope": "17O", "quadrupole_coupling_size_MHz": 7.97, "highest_NQR_line_MHz": 2.39}, "O7": {"Vzz_1e21_V_per_m2": 12.3, "asymmetry": 0.57, "isotope": "17O", "quadrupole_coupling_size_MHz": 7.59, "highest_NQR_line_MHz": 2.15}, "O8": {"Vzz_1e21_V_per_m2": 12.6, "asymmetry": 0.53, "isotope": "17O", "quadrupole_coupling_size_MHz": 7.8, "highest_NQR_line_MHz": 2.23}}}, "ground_state": {"method": "r²SCAN", "program": "dft", "energy_above_hull_meV_per_atom": 0, "magnetic_order": "none"}, "notes_on_the_results": {"notes": ["By Löwdin's projections, As1's p orbital along the axis of Vzz holds 0.67 electrons, and the two across it 0.67 each on average; As2's p orbital along the axis of Vzz holds 0.67 electrons, and the two across it 0.67 each on average. These counts move charge from anions to cations, so they compare only between sites with like neighbours, and to about 0.03 electron. In our tests an imbalance of under 0.2 electron followed the gradient poorly.", "Where the asymmetry is near 1, Vzz's sign and axis say little."]}, "run_times": {"this_property": ["r²SCAN single point with electric field gradients (50 atoms, 56 k-points): 31 s on 16 vCPUs (AMD EPYC).", "r²SCAN single point (50 atoms, 56 k-points): 49 s on 16 vCPUs (AMD EPYC).", "Together these used 21 vCPU-minutes."]}}